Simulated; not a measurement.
{"formula": "GaAsO3", "space_group": "Pcca", "property": "refractive index and optical absorption", "method": {"name": "r²SCAN by independent particles, moved to HSE06's gap, without excitons, local fields, phonons or spin–orbit coupling", "program": "dft", "known_error": "In our tests on 54 crystals with direct gaps over 1.2 eV, it missed the refractive index measured below the gap by 3% on average, while Abbe numbers were about a quarter too high, and absorption near the edge was often only half the measured."}, "notes": ["Local fields, which are strong in a molecule or a molecular ion, would lower the index most along its bonds, and can halve the birefringence.", "The onsets share the error of HSE06's gap. In our tests on 31 oxides and halides of Zn, Cd, Ga, In, Ge, Sn or Sb, HSE06's gap was nearly always narrower than the measured one, by 0.55 eV on average.", "Coordinates of k are in the reciprocal axes of the conventional cell.", "The remaining notes are on the crystal's structure and ground state.", "The gap in r²SCAN is typically 20 to 30% too narrow, by our tests."], "values": {"refractive_index_at_long_wavelengths": 2.02, "electronic_permittivity": 4.09, "refractive_index_at_589_nm": 2.07, "refractive_index_at_589_nm_by_polarisation": {"along a": 2.17, "along b": 2.08, "along c": 1.96}, "birefringence_at_long_wavelengths": 0.188, "birefringence_at_589_nm": 0.209, "abbe_number": 28, "onset_of_direct_absorption_at_1_per_μm_eV": 4.02, "onset_above_band_gap_eV": 0.77, "onset_of_direct_absorption_at_10_per_μm_eV": 5.12, "direct_absorption_at_589_nm_per_μm": 0, "efficiency_of_an_ideal_solar_cell_0.5_μm_thick_by_direct_absorption_percent": 0.1}, "structure": {"cell": {"a": 5.232, "b": 4.862, "c": 9.943}, "sites": [["Ga", "4d", 0.25, 0, 0.1479], ["As", "4e", 0.25, 0.5, 0.4184], ["O", "4c", 0, 0.1463, 0.25], ["O", "8f", 0.0933, 0.2779, 0.5422]], "relaxed_in": "r²SCAN", "starting_structure": "a guess, made by putting other elements into another crystal's structure, and relaxing or resizing it with learned potentials"}, "ground_state": {"method": "r²SCAN", "program": "dft", "energy_above_hull_meV_per_atom": 128, "magnetic_order": "none"}, "notes_on_the_results": {"notes": ["Every transition is moved up by 0.88 eV, which makes the least direct gap 3.25 eV, as in HSE06. That is also its band gap.", "The transition across r²SCAN's least direct gap, at the zone-boundary point k = (0, 0.5, 0), is forbidden or nearly so: its Kane energy 2|p|²/m is under 0.01 eV. The first transition at that point whose mean Kane energy is 1 eV or more lies 0.74 eV higher.", "Direct absorption that is under 1 per μm, but can still matter in a thick piece, begins at the least direct gap of 3.25 eV.", "Some polarisation reaches 1 per μm at 3.99 eV, and at 4.60 eV all of them do, a spread of 0.61 eV. By axis, it is first reached at 4.15 eV along a, 3.99 eV along b and 4.60 eV along c.", "Up to 10 eV, the mean ε₂, smoothed by 0.1 eV, has a peak of 5.7 at 7.2 eV."]}, "run_times": {"this_property": ["HSE06 single point with band energies (20 atoms, 75 k-points, bands at 5 k-points): 27 s on 16 vCPUs (AMD EPYC).", "r²SCAN single point with independent-particle optics (20 atoms, 64 k-points, 149 bands, k·p interpolation between the k-points): 78 s on 4 vCPUs (AMD EPYC).", "r²SCAN single point with independent-particle optics (20 atoms, 64 k-points, 1 k-point for the optics, 28 empty bands): 23 s on 4 vCPUs (AMD EPYC).", "Together these used 14 vCPU-minutes."]}}